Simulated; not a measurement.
{"formula": "LaScZn17", "space_group": "R3m", "property": "plasma frequency and Fermi velocity", "method": {"name": "r²SCAN", "program": "The DFT code and BoltzTraP2 26.3.1", "known_error": "In our tests on 28 metals, its plasma frequencies missed the measured ones by 13% in the median and were mostly too high, most of all in the magnets Fe and FeSn, at 1.7 and 2.6 times the measured."}, "notes": ["BoltzTraP2 interpolated the bands from 552 irreducible k-points. The sums over the Fermi surface are at 300 K, without spin–orbit coupling. The plasma frequency is Drude's, unscreened. All electrons are taken to have one mean free path λ, which isn't calculated. Correlations that make electrons heavier are left out."], "values": {"plasma_frequency_eV": 4.01, "rms_fermi_velocity_1e5_m_per_s": 6.68, "resistivity_times_mean_free_path_1e-16_ohm_m2": 21.2, "lowest_plasma_frequency_eV": 3.96, "highest_plasma_frequency_eV": 4.11, "resistivity_times_mean_free_path_along_best_axis_1e-16_ohm_m2": 21.0, "resistivity_times_mean_free_path_along_worst_axis_1e-16_ohm_m2": 21.4}, "structure": {"cell": {"a": 8.886, "c": 13.003}, "sites": [["La", "3a", 0, 0, 0.0008], ["Sc", "3a", 0, 0, 0.3314], ["Zn", "3a", 0, 0, 0.5601], ["Zn", "3a", 0, 0, 0.7587], ["Zn", "9b", 0.1666, 0.8334, 0.15], ["Zn", "9b", 0.1688, 0.8312, 0.4985], ["Zn", "9b", 0.1742, 0.8258, 0.8448], ["Zn", "18c", 0.0405, 0.3696, 0.3307]], "relaxed_in": "r²SCAN", "starting_structure": "a calculated one from the Alexandria database"}, "ground_state": {"method": "r²SCAN", "program": "dft", "energy_above_hull_meV_per_atom": 20, "magnetic_order": "none"}, "notes_on_the_results": {"notes": ["The plasma frequency is 3.96 eV in the ab plane and 4.11 along c, with a root mean square of 4.01. On their own k-mesh, these sums have 0.22 states per eV and atom at the Fermi level.", "The resistivity times λ is 21.4 × 10⁻¹⁶ Ω m² in the ab plane and 21.0 along c, with a harmonic mean of 21.2."]}, "run_times": {"this_property": ["r²SCAN single point with band energies, 7 runs (19 atoms, 175 k-points): from 18 s (bands at 44 k-points) to 78 s (bands at 552 k-points) on 16 vCPUs (AMD EPYC), summing to 5.7 min.", "BoltzTraP2, band interpolation and Boltzmann transport, 4 runs (19 atoms, 6 bands): from 4 s (44 irreducible k-points) to 7 s (552 irreducible k-points) on 4 vCPUs (AMD EPYC), summing to 21 s.", "Together these used 93 vCPU-minutes."]}}